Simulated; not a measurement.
{"material": "amorphous SiO₂/largely crystalline HfO₂ with an oxide layer of 75% Ho and 25% U", "family": "dipole layers between amorphous silica and largely crystalline hafnia", "design": {"dopant": "U", "codopant": "Ho", "share": 75}, "added_cations_1e14_per_cm2": {"Ho": 5.44, "U": 1.81}, "method": "Learned potentials made this structure. NEP89 quenched the two films, and PET-MAD relaxed them, and then, with every mass set to 25 u, melted the middle of the stack at 5000 K, held it at 3200 K for 4.5 ps, cooled it to 1400 K in 9 ps and then to 100 K, and relaxed it. r²SCAN in our DFT code at 500 eV (PAW, Γ point, dipole correction) then relaxed it for up to 12 steps, towards 0.12 eV/Å. Atoms tagged 0 stayed where the potentials put them, and those tagged 2 moved as one body. The undoped stacks' and crystalline oxides' values were calculated beforehand in our DFT code, with the same PAW files. A threshold shift is the vacuum step of a blank, which is the same stack with a layer of HfO₂, less this stack's. The learned potential is poor for open 4f shells, so it melted Y in place of Ho, and only the DFT relaxation tells the two apart. There Ho is trivalent, with its 4f electrons held in the core, so their levels are left out of the gap.", "check_against_measurements": "This method missed its check: for six elements, differences between mean shifts were 0.32 V off, where 0.25 was allowed and predicting no change gives 0.44. That supports a large change's direction, and not its size. The other quantities are unchecked. No measured shift was compared for Ho. No measured shift was compared for U.", "limits": "There is no silicon channel, gate metal or fixed charge, and the layer was put at the interface by hand. The potentials have no explicit long-range electrostatics. PET-MAD's energies favour large dipoles more than r²SCAN's do, so it probably exaggerates differences between layers. The slab's free faces can set its gap. The melt's height is fixed by an assumed volume for each oxide, which the added thickness mostly repeats.", "note": "This is one small glass. Its step scatters from glass to glass by 0.6 to 1.2 V, depending on the layer, so only the mean of many is a prediction. A state's shares are as our DFT code divides it among the atoms, and another division would give other shares.", "caution": "Some of these results are doubtful; see the notes after them.", "zero_of_the_shifts": "The blank only adds HfO₂ to HfO₂, which should shift nothing, yet its vacuum step lies 0.26 ± 0.05 V from that of the stack with no layer, for an unknown cause. So the zero of these shifts is unsure by about that much, and those from the blank were mostly more negative than the measured ones. This layer's mean shift is negative from the blank and positive from the stack with no layer, so the calculation doesn't show which way it moves a threshold.", "threshold_shift_of_all_cells_V": {"mean": -0.225, "standard_error": 0.073, "cells": 126, "mean_from_the_stack_with_no_layer": 0.042}, "r2SCAN": {"vacuum_step_hafnia_less_silica_eV": -1.754, "slab_gap_eV": 1.809, "highest_filled_state_shares": {"Si": 0.04, "O": 0.95, "Hf": 0.0, "U": 0.0, "Ho": 0.01}, "lowest_empty_state_shares": {"Si": 0.0, "O": 0.11, "Hf": 0.01, "U": 0.88, "Ho": 0.0}, "threshold_shift_V": -0.338, "largest_force_left_eV_per_angstrom": 1.366, "dopants": {"Ho": {"effective_coordination_number": 5.54, "oxygen_bond_angstrom": 2.252, "share_of_its_oxygens_on_Si": 0.5, "share_of_its_oxygens_on_Hf": 0.54}, "U": {"effective_coordination_number": 5.11, "oxygen_bond_angstrom": 2.081, "share_of_its_oxygens_on_Si": 0.25, "share_of_its_oxygens_on_Hf": 0.42}}, "Si_O_Si_bridges": 39, "oxygens_on_one_Si": 18, "O_O_bonds": 0}, "structure_from_the_learned_potentials": {"cell_angstrom": [10.5, 10.5, 30.0], "elements": "Si O Si Si Si O O O O Si O O Si O O O O O Si O O Si O O Si Si O Si O Si O O O O Si O O Si O Si O O O Si Si O Si Si Si O Si O O O Si O O O O O O O O Si O O O O O Si O O O Hf Hf Hf Hf Hf Hf O Hf O Hf O O O O O Hf Hf O O O O Hf O O O Hf O O O O O Hf O O O O Hf Hf Hf Hf O O O O O O O O Hf O Hf O O O Hf O O O O Hf O O O O Hf O Hf O O Hf O U O Ho O O Ho O O Ho O O Ho O U O O O O Ho Ho O O O", "tags": "11110110001110111110001100100110001001000111100100111100011001000011011112122121111121212221122221111212121121221211221111211221112211222222122211111111111111111111111", "positions_angstrom": [[6.799, 0.806, 13.411], [7.441, 10.372, 14.604], [5.655, 9.173, 11.402], [2.24, 7.221, 9.776], [8.864, 7.868, 6.62], [10.455, 2.377, 12.215], [1.355, 6.13, 10.53], [5.533, 2.681, 6.957], [7.373, 4.471, 6.317], [2.384, 2.802, 9.173], [2.972, 6.622, 15.725], [9.268, 3.953, 10.545], [5.622, 3.651, 11.402], [10.433, 10.126, 8.848], [2.305, 8.419, 10.949], [9.134, 1.408, 10.078], [9.232, 8.028, 10.524], [3.225, 1.71, 9.994], [7.944, 7.571, 9.726], [9.747, 3.645, 5.668], [7.304, 3.575, 8.761], [9.928, 2.061, 6.048], [4.527, 8.473, 12.384], [1.332, 8.738, 15.854], [4.35, 5.27, 9.077], [6.373, 3.944, 7.468], [2.213, 4.035, 16.796], [0.784, 9.171, 7.836], [3.167, 4.187, 8.958], [1.794, 1.787, 19.616], [8.008, 1.823, 13.151], [6.188, 0.344, 5.938], [8.029, 0.079, 7.784], [1.421, 7.861, 8.522], [10.132, 2.568, 10.658], [2.064, 2.247, 7.709], [4.922, 0.519, 8.291], [4.572, 2.936, 14.154], [10.311, 8.581, 6.699], [8.949, 4.845, 6.45], [3.718, 6.763, 9.157], [5.659, 6.189, 17.106], [6.575, 10.208, 12.265], [8.464, 4.609, 9.297], [4.692, 1.066, 9.831], [1.906, 10.106, 7.153], [2.13, 1.106, 6.576], [8.914, 9.628, 14.478], [5.07, 1.144, 6.791], [5.334, 5.141, 7.809], [2.902, 8.831, 12.435], [2.398, 10.274, 12.886], [4.71, 10.153, 10.557], [7.76, 5.947, 9.828], [7.746, 10.481, 6.178], [3.649, 1.097, 5.993], [9.071, 6.394, 5.945], [5.138, 4.854, 10.439], [4.617, 3.632, 12.695], [9.815, 1.931, 7.677], [0.899, 1.515, 5.578], [0.433, 6.416, 15.063], [9.45, 4.824, 8.007], [9.256, 0.728, 8.616], [8.181, 7.773, 8.105], [7.981, 8.925, 5.738], [1.478, 1.018, 16.254], [7.075, 4.004, 12.044], [8.751, 1.072, 5.461], [1.742, 7.402, 15.054], [6.583, 8.242, 10.437], [0.983, 2.905, 9.904], [8.987, 8.63, 20.568], [7.179, 8.918, 24.11], [3.854, 5.291, 16.883], [8.929, 6.334, 23.011], [5.427, 1.082, 23.008], [3.732, 4.814, 20.283], [5.427, 6.332, 23.012], [1.93, 8.946, 20.426], [7.217, 4.586, 20.478], [7.086, 0.708, 19.087], [5.366, 2.074, 19.225], [5.56, 8.666, 20.72], [1.926, 10.213, 24.479], [1.983, 5.791, 20.938], [0.182, 4.925, 22.532], [10.207, 3.437, 14.589], [0.178, 8.921, 24.111], [1.927, 6.332, 23.015], [0.175, 10.175, 22.527], [1.806, 0.914, 20.963], [0.123, 5.876, 18.746], [3.676, 10.17, 22.524], [0.178, 3.669, 24.113], [7.179, 2.195, 22.721], [1.926, 2.519, 24.536], [7.306, 5.955, 19.043], [5.436, 7.314, 18.96], [9.28, 3.386, 17.546], [9.032, 6.046, 20.852], [8.929, 7.77, 24.538], [4.262, 3.656, 18.409], [5.427, 10.211, 24.481], [7.275, 9.727, 20.49], [0.179, 7.451, 22.721], [3.672, 6.156, 18.761], [9.083, 3.506, 20.388], [8.926, 10.211, 24.485], [0.174, 9.838, 20.347], [8.929, 1.083, 23.01], [3.678, 8.918, 24.109], [9.05, 7.192, 18.912], [1.928, 7.772, 24.539], [7.247, 8.567, 18.597], [5.364, 6.049, 20.747], [7.18, 10.168, 22.525], [3.677, 7.445, 22.723], [5.221, 0.784, 20.814], [5.718, 9.101, 16.292], [7.804, 4.76, 14.878], [3.756, 9.75, 20.322], [0.178, 2.203, 22.718], [8.825, 2.048, 18.968], [5.392, 3.524, 20.719], [7.179, 7.445, 22.722], [8.925, 4.961, 24.482], [0.196, 10.086, 16.707], [8.976, 0.747, 20.786], [9.379, 5.674, 12.918], [5.428, 2.519, 24.535], [3.674, 4.918, 22.529], [0.245, 4.852, 20.436], [7.054, 3.223, 18.834], [7.176, 4.919, 22.527], [3.677, 2.196, 22.721], [5.426, 4.96, 24.485], [3.677, 3.667, 24.112], [8.93, 2.52, 24.538], [1.925, 1.084, 23.007], [1.747, 3.382, 19.884], [5.428, 7.77, 24.535], [7.178, 3.667, 24.11], [1.928, 4.962, 24.492], [8.782, 3.759, 13.258], [3.116, 2.318, 14.447], [0.084, 7.237, 11.893], [2.061, 7.74, 13.431], [5.569, 1.616, 14.051], [7.272, 4.67, 17.054], [4.297, 8.918, 18.624], [3.193, 1.241, 18.935], [3.293, 2.112, 16.712], [9.104, 8.477, 13.398], [8.677, 0.671, 17.194], [8.768, 6.777, 14.87], [0.419, 1.15, 18.919], [6.937, 10.207, 16.976], [10.283, 8.987, 18.434], [8.814, 6.276, 16.979], [8.843, 8.876, 15.946], [10.104, 0.168, 14.663], [0.211, 4.711, 16.643], [1.26, 1.375, 13.854], [4.846, 3.808, 15.529], [5.631, 2.195, 10.593], [5.433, 1.282, 17.236]]}, "structure_after_r2SCAN": {"cell_angstrom": [10.5, 10.5, 30.0], "elements": "Si O Si Si Si O O O O Si O O Si O O O O O Si O O Si O O Si Si O Si O Si O O O O Si O O Si O Si O O O Si Si O Si Si Si O Si O O O Si O O O O O O O O Si O O O O O Si O O O Hf Hf Hf Hf Hf Hf O Hf O Hf O O O O O Hf Hf O O O O Hf O O O Hf O O O O O Hf O O O O Hf Hf Hf Hf O O O O O O O O Hf O Hf O O O Hf O O O O Hf O O O O Hf O Hf O O Hf O U O Ho O O Ho O O Ho O O Ho O U O O O O Ho Ho O O O", "tags": "11110110001110111110001100100110001001000111100100111100011001000011011112122121111121212221122221111212121121221211221111211221112211222222122211111111111111111111111", "positions_angstrom": [[6.875, 0.515, 13.447], [7.533, 10.097, 14.641], [5.647, 9.062, 11.363], [2.216, 7.164, 9.744], [8.864, 7.868, 6.62], [10.471, 2.223, 12.162], [1.33, 6.032, 10.429], [5.533, 2.681, 6.957], [7.373, 4.471, 6.317], [2.384, 2.802, 9.173], [3.165, 6.281, 15.583], [9.29, 3.9, 10.533], [5.647, 3.561, 11.351], [10.433, 10.126, 8.848], [2.252, 8.301, 10.967], [9.098, 1.384, 10.073], [9.252, 7.954, 10.527], [3.229, 1.698, 9.991], [7.959, 7.534, 9.713], [9.747, 3.645, 5.668], [7.304, 3.575, 8.761], [9.928, 2.061, 6.048], [4.52, 8.322, 12.313], [1.513, 8.376, 15.851], [4.35, 5.27, 9.077], [6.373, 3.944, 7.468], [2.405, 3.656, 16.687], [0.784, 9.171, 7.836], [3.167, 4.187, 8.958], [1.968, 0.983, 19.411], [8.038, 1.592, 13.175], [6.188, 0.344, 5.938], [8.029, 0.079, 7.784], [1.421, 7.861, 8.522], [10.144, 2.508, 10.616], [2.064, 2.247, 7.709], [4.922, 0.519, 8.291], [4.604, 2.615, 14.048], [10.311, 8.581, 6.699], [8.949, 4.845, 6.45], [3.718, 6.763, 9.157], [5.887, 5.6, 16.976], [6.654, 9.959, 12.269], [8.478, 4.58, 9.295], [4.686, 1.026, 9.825], [1.906, 10.106, 7.153], [2.13, 1.106, 6.576], [8.956, 9.258, 14.494], [5.07, 1.144, 6.791], [5.334, 5.141, 7.809], [2.895, 8.631, 12.446], [2.389, 10.047, 12.954], [4.729, 10.131, 10.593], [7.787, 5.912, 9.845], [7.746, 10.481, 6.178], [3.649, 1.097, 5.993], [9.071, 6.394, 5.945], [5.134, 4.803, 10.445], [4.659, 3.425, 12.655], [9.815, 1.931, 7.677], [0.899, 1.515, 5.578], [0.586, 6.042, 15.073], [9.45, 4.824, 8.007], [9.256, 0.728, 8.616], [8.181, 7.773, 8.105], [7.981, 8.925, 5.738], [1.543, 0.707, 16.163], [7.106, 3.848, 11.999], [8.751, 1.072, 5.461], [1.866, 7.057, 15.008], [6.564, 8.168, 10.359], [0.985, 2.877, 9.893], [9.237, 7.829, 20.48], [7.4, 8.072, 23.931], [3.99, 4.898, 16.684], [9.15, 5.488, 22.832], [5.648, 0.236, 22.83], [3.963, 4.138, 20.098], [5.648, 5.485, 22.833], [2.251, 8.195, 20.098], [7.454, 3.804, 20.309], [7.145, -0.045, 18.904], [5.478, 1.393, 19.086], [5.768, 7.883, 20.575], [2.147, 9.367, 24.301], [2.189, 4.966, 20.747], [0.403, 4.079, 22.353], [10.263, 3.097, 14.549], [0.399, 8.074, 23.932], [2.148, 5.486, 22.837], [0.395, 9.328, 22.348], [1.996, 0.124, 20.767], [0.35, 5.153, 18.611], [3.897, 9.323, 22.346], [0.399, 2.822, 23.934], [7.4, 1.349, 22.542], [2.146, 1.672, 24.357], [7.501, 5.226, 18.894], [5.777, 6.555, 18.846], [9.472, 2.785, 17.431], [9.225, 5.238, 20.687], [9.15, 6.923, 24.359], [4.391, 3.026, 18.328], [5.648, 9.364, 24.302], [7.581, 8.96, 20.327], [0.4, 6.605, 22.542], [3.932, 5.622, 18.648], [9.249, 2.718, 20.241], [9.147, 9.365, 24.306], [0.444, 9.031, 20.151], [9.15, 0.237, 22.831], [3.899, 8.072, 23.93], [9.316, 6.473, 18.777], [2.148, 6.926, 24.36], [7.532, 7.824, 18.472], [5.617, 5.276, 20.601], [7.401, 9.322, 22.346], [3.898, 6.598, 22.544], [5.374, 0.055, 20.656], [6.135, 8.217, 15.814], [7.859, 4.397, 14.748], [4.075, 9.003, 20.129], [0.398, 1.356, 22.539], [8.949, 1.33, 18.698], [5.61, 2.765, 20.572], [7.4, 6.599, 22.543], [9.146, 4.114, 24.303], [0.293, 9.692, 16.696], [9.145, -0.072, 20.541], [9.53, 5.395, 12.903], [5.649, 1.672, 24.356], [3.895, 4.071, 22.35], [0.428, 4.035, 20.252], [7.199, 2.492, 18.606], [7.396, 4.073, 22.348], [3.898, 1.349, 22.542], [5.647, 4.114, 24.306], [3.897, 2.821, 23.933], [9.15, 1.673, 24.359], [2.146, 0.238, 22.828], [1.798, 2.562, 19.623], [5.649, 6.924, 24.357], [7.399, 2.82, 23.931], [2.148, 4.115, 24.313], [8.843, 3.501, 13.162], [3.135, 2.042, 14.355], [0.085, 7.061, 11.846], [2.111, 7.463, 13.392], [5.573, 1.29, 13.96], [7.441, 4.062, 16.899], [4.973, 8.494, 18.322], [3.393, 0.557, 18.725], [3.402, 1.703, 16.587], [9.136, 8.134, 13.375], [8.869, 0.014, 17.158], [8.921, 6.404, 14.845], [0.64, 0.268, 18.696], [6.802, 9.437, 17.007], [10.457, 8.222, 18.304], [9.002, 5.638, 16.868], [8.938, 8.39, 15.888], [10.188, -0.242, 14.661], [0.354, 4.182, 16.502], [1.229, 1.116, 13.883], [4.96, 3.404, 15.457], [5.671, 2.14, 10.511], [5.507, 0.601, 17.031]]}, "notes_on_the_results": {"known_limit": "Where our DFT code holds a lanthanide's 4f shell in the core, it uses pslibrary's PAW files with an added f projector. That projector was set by agreement with VASP, so a repeat in VASP isn't wholly independent. "}, "run_times": ["melt and quench of 2 cells with the learned potential PET-MAD, 64 runs (167 atoms): 2,405 to 5,706 s each on 4 vCPUs (AMD EPYC, Intel Xeon).", "r²SCAN relaxation in our DFT code, 128 runs (167 atoms): 357 to 2,439 s each on 16 vCPUs (AMD EPYC, Intel Xeon).", "HSE06 single point in our DFT code, 4 runs (167 atoms): 671 to 1,507 s each on 16 vCPUs (AMD EPYC, Intel Xeon)."]}